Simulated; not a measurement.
{"formula": "BaCa2MoO6", "space_group": "R-3", "property": "Bader charges", "method": {"name": "r²SCAN, with Bader's analysis of the density", "program": "our DFT code", "known_error": "In our tests on over 100 crystals, our DFT code's and VASP's mean charges of an element differed by 0.01 e in the median, and by about 0.3 e at most, in perchlorates, where our DFT code's match a calculation with all the electrons."}, "notes": ["A Bader charge is not an oxidation state: in a salt it's usually smaller, and in an alloy it also counts how the atoms share the space.", "Our own script averages the atoms' charges, and gives any maximum of the density on a bond between two like atoms of a non-metal or metalloid to those atoms.", "The remaining notes are on the crystal's structure and ground state.", "The gap in r²SCAN is typically 20 to 30% too narrow, by our tests."], "structure": {"cell": {"a": 5.609, "c": 18.246}, "sites": [["Ba", "3a", 0, 0, 0], ["Ca", "6c", 0, 0, 0.191], ["Mo", "3b", 0, 0, 0.5], ["O", "18f", 0.0267, 0.4045, 0.2254]], "relaxed_in": "r²SCAN", "starting_structure": "a calculated one from the Alexandria database"}, "values": {"mean_charges_e": {"Ba": 1.64, "Ca": 1.56, "Mo": 2.87, "O": -1.27}, "mean_basin_volumes_Å3": {"Ba": 27.9, "Ca": 12.1, "Mo": 8.5, "O": 16.5}}, "ground_state": {"method": "r²SCAN", "program": "our DFT code", "energy_above_hull_meV_per_atom": 118, "magnetic_order": "none"}, "notes_on_the_results": {"notes": ["The basins leave out 4% of the cell, where the density is under 0.001 electrons per bohr³."]}, "run_times": {"this_property": ["Our DFT code, r²SCAN single point with Bader charges (10 atoms, 245 k-points): 14 s on 4 vCPUs (AMD EPYC)."]}}